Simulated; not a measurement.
{"formula": "Tl2AgPu3O12", "space_group": "R-3m", "property": "relaxed structure and formation energy", "method": {"name": "r²SCAN+U (U = 1 eV on Pu)", "program": "dft", "known_error": "On 18 oxides and halides of Np and Pu in our tests, each left out of the fit of its elements' energies, it missed measured formation enthalpies by 0.04 eV per atom on average, but, partly against estimated enthalpies, it put some halides 0.05 to 0.27 too low."}, "notes": ["A learned potential took the relaxation's first steps, and DFT finished it. No distortion of lower symmetry was looked for, except any that an order of spins or orbitals brings, so the crystal may be unstable against one.", "The values with spin–orbit coupling rest on a further run, with no atom moved and the spins started along c. All the others leave it out.", "The hull is built from a list of measured and predicted phases of these elements, in the same method. Most of those were relaxed by a learned potential and then loosely by DFT, which in a few left the potential's cell as it was.", "The energies of the metals with a U, and of O₂, F₂ and Cl₂, each have a shift that is fitted to measured formation enthalpies.", "The density takes Pu's mass number as 244.", "A label such as O1 counts that element's sites, in the structure's order.", "The formation energy is relative to hcp Tl, fcc Ag, Pu's fitted energy and O₂'s fitted energy.", "Our list of phases has no other structure of this formula, so none was compared.", "The moments on plutonium are the spins alone, without the orbital moment, which opposes the spin and is usually as large or larger. The real moments on plutonium, and their order, may be quite different, or they may vanish.", "Plutonium has no stable isotope, so this crystal is radioactive.", "Its two gaps alone don't show whether spin–orbit coupling has inverted the bands.", "The formation energy isn't corrected for spin–orbit coupling.", "In our tests on NpO₂ and PuO₂, the gap in r²SCAN+U was 0.9 to 1.4 eV too narrow (against the measured gaps in McCleskey et al., J. Appl. Phys. 113, 013515, 2013).", "With spin–orbit coupling a gap in r²SCAN+U is usually too narrow, unless the bands are inverted, so it needn't be nearer the real one than the gap without.", "r²SCAN+U can choose the wrong magnetic order, or give one to a crystal that really has none."], "caution": "Some of these results are doubtful; see the notes after them.", "structure": {"cell": {"a": 7.946, "c": 16.071}, "sites": [["Tl", "6c", 0, 0, 0.3949], ["Ag", "3a", 0, 0, 0], ["Pu", "9d", 0.5, 0, 0.5], ["O", "18h", 0.1271, 0.8729, 0.1445], ["O", "18h", 0.1937, 0.8063, 0.9428]], "relaxed_in": "r²SCAN+U (U = 1 eV on Pu)", "before_relaxation": {"source": "a calculated one from the Alexandria database", "space_group": "R-3m", "cell": {"a": 8.02, "c": 17.358}, "sites": [["Tl", "6c", 0, 0, 0.3746], ["Ag", "3a", 0, 0, 0], ["Pu", "9d", 0.5, 0, 0.5], ["O", "18h", 0.1268, 0.8732, 0.1702], ["O", "18h", 0.1623, 0.8377, 0.9405]]}}, "values": {"formation_energy_eV_per_atom": -1.845, "energy_above_hull_meV_per_atom": 229, "band_gap_eV": 0.99, "gap_is_direct": false, "least_direct_gap_eV": 1.05, "density_g_per_cm3": 8.17, "volume_Å3_per_atom": 16.27, "magnetic_order": "ferrimagnetic", "kind_of_order_is_decided_in_this_method": false, "net_moment_μB_per_formula_unit": 1.0, "band_gap_with_spin_orbit_eV": 0.66, "dimensions_of_bonding": 3, "is_polar": false, "nearest_neighbours_Å": {"Pu–O": 1.8, "Tl–O": 2.71, "Ag–O": 2.82}, "neighbours": {"Tl": "6 O (3 at 2.71 and 3 at 3.14 Å) and 1 Tl at 3.38 Å [3 more O at 3.50 Å]", "Ag": "12 O (6 at 2.82 and 6 at 2.91 Å) [distorted AgO₁₂ icosahedron]", "Pu": "6 O (2 at 1.80 and 4 at 2.11 Å, the nearest two 180° apart) [PuO₆ octahedron, uneven bonds]", "O1": "2 Pu at 2.11 Å (141° apart), 1 Ag at 2.91 Å and 1 Tl at 3.14 Å", "O2": "1 Pu at 1.80 Å, 1 Tl at 2.71 Å and 1 Ag at 2.82 Å"}, "shortest_distances_of_other_pairs_Å": {"Ag–Pu": 3.53, "Pu–Pu": 3.97}, "lowest_mixture_of_other_formulas": [{"formula": "PuO2", "space_group": "Fm-3m", "share_of_atoms": 0.5, "formation_energy_eV_per_atom": -3.613, "structure_is_from": "the Materials Project"}, {"formula": "Tl2O3", "space_group": "Ia-3", "share_of_atoms": 0.278, "formation_energy_eV_per_atom": -0.872, "structure_is_from": "the Materials Project"}, {"formula": "AgO", "space_group": "P2_1/c", "share_of_atoms": 0.111, "formation_energy_eV_per_atom": -0.23, "structure_is_from": "the Materials Project"}, {"formula": "O2", "share_of_atoms": 0.111}], "energy_above_that_mixture_meV_per_atom": 229}, "notes_on_the_results": {"notes": ["The crystal's relaxation moved far from the starting structure.", "Through its 6 O, Tl shares edges with 3 Ag, and corners with 9 Pu. Through its 12 O, Ag shares faces with 6 Pu, and edges with 6 Tl. Through its 6 O, Pu shares faces with 2 Ag, and corners with 6 Tl and 4 Pu (Pu–O–Pu 141°).", "The magnetic order is undecided, since the lowest states are too close to rank with confidence.", "Occupations of the f shells' natural orbitals, out of 1 for each spin, with U = 1 eV on Pu: Pu, majority 0.99, 0.65, 0.40, 0.39, 0.28, 0.27, 0.18 and minority 0.59, 0.29, 0.28, 0.22, 0.21, 0.17, 0.00. These 5f orbitals are found without spin–orbit coupling, which would mix them, so the real states are combinations of them.", "The electrons with a U may settle in several states, and this is the lowest that a search found in this cell.", "The band gap runs from the top of the valence bands at a point near k = (0, 0.06, 0.43) in the minority spin to the bottom of the conduction bands at Γ in the other. At their nearest, the two edges' k-points lie 0.18 Å⁻¹ apart. The least direct gap within one spin lies at a point near k = (0.03, 0, 0.51). Here k is in the reciprocal axes of the conventional cell."]}, "run_times": {"relaxation_and_ground_state": ["The learned potential PET-OMat, first guess at the structure, which DFT may not use (18 atoms): 11 s on 4 vCPUs (Intel Xeon).", "r²SCAN+U single point, 8 runs (18 atoms): from 20 s (4×4×4 k-mesh, light settings) to 2.0 min (4×4×4 k-mesh, spin-polarised, light settings) on 4 vCPUs (Intel Xeon), summing to 8.7 min.", "r²SCAN+U single point, 12 runs (spin-polarised): from 12 s (36 atoms, 32 k-points, light settings) to 2.5 min (36 atoms, 40 k-points, light settings) on 16 vCPUs, summing to 8.5 min.", "r²SCAN+U search for the lowest filling of the orbitals, 2 runs (18 atoms, 2×2×2 k-mesh, spin-polarised, light settings): 27 s to 3.8 min each on 4 vCPUs (Intel Xeon).", "r²SCAN+U relaxation, 7 runs (spin-polarised): from 40 s (36 atoms, 18 k-points, 2 steps) to 20 min (36 atoms, 98 k-points, 5 steps) on 16 vCPUs, summing to 31 min.", "r²SCAN+U relaxation, unconverged (36 atoms, 25 k-points, spin-polarised, 30 steps): 6.9 min on 16 vCPUs (AMD EPYC).", "r²SCAN+U single point with band energies, 4 runs (18 atoms, spin-polarised): from 45 s (48 k-points, bands at 17 k-points) to 1.8 min (196 k-points, bands at 17 k-points) on 16 vCPUs, summing to 4.9 min.", "r²SCAN+U+SOC single point with band energies, 2 runs (18 atoms, 48 k-points): 4.0 min (bands at 17 k-points) and 5.8 min (with a search for the band edges over many further k-points) on 16 vCPUs.", "Together these used 17 vCPU-hours."]}}